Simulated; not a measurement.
{"formula": "SrMo6Te8", "space_group": "R-3", "property": "optical response and colour of a metal", "method": {"name": "r²SCAN+rVV10", "program": "dft", "known_error": "In our tests on 21 metals, its reflectance near 633 nm missed the measured one by 4 percentage points in the median, but by 19 to 28 in copper, TiN and AuAl₂, and in an earlier test by 38 in VN."}, "notes": ["The spectrum is that of independent particles, without local fields or spin–orbit coupling. The free electrons' damping isn't calculated, but taken as 0.1 eV. The transitions between bands are smeared by 0.1 eV, and their lifetimes, which would smooth peaks and dips, are left out.", "A reflectance is a flat surface's at normal incidence, and the colour is that of its mirror reflection in daylight. They and ε are means over polarisations. The film is free-standing and has that mean ε, and the sunlight is AM1.5G. The sphere is far smaller than the wavelength, and a value for a range is a mean over photon energy.", "The lowest plasmon is taken as the first energy at which ε₁ rises through zero with an ε₂ under 2, or under 5 if that zero is sharp. The strongest peak of energy loss can lie far higher. Over 8 eV ε₁ often grazes zero, so the plasmon can be many eV wide, and another zero could have counted. Its energy hasn't been tested against measurement."], "structure": {"cell": {"a": 10.142, "c": 12.895}, "sites": [["Sr", "3a", 0, 0, 0], ["Mo", "18f", 0.0096, 0.1575, 0.4138], ["Te", "6c", 0, 0, 0.2433], ["Te", "18f", 0.0012, 0.3604, 0.2497]], "relaxed_in": "r²SCAN+rVV10", "starting_structure": "a guess, made by putting other elements into another crystal's structure, and relaxing or resizing it with learned potentials"}, "values": {"unscreened_plasma_energy_of_free_electrons_eV": 1.11, "least_unscreened_plasma_energy_over_polarisations_eV": 0.81, "polarisation_of_plasmon_and_onset": "across c", "lowest_plasmon_eV": 18.45, "interband_onset_eV": null, "reflectance_percent": {"450 nm": 44, "550 nm": 42, "633 nm": 41, "650 nm": 40}, "permittivity_at_633_nm": {"ε1": 18, "ε2": 8.4}, "interband_ε2": {"0.5 eV": 12, "0.75 eV": 8.9, "1 eV": 8.4, "1.25 eV": 4.9, "1.5 eV": 5.7, "2 eV": 9.2, "3 eV": 16, "5 eV": 10}, "colour_CIELAB": {"L*": 71, "a*": 0, "b*": -2, "C*": 2}, "sunlight_absorbed_by_an_opaque_piece_percent": 61, "daylight_through_a_10_nm_film_percent": 31, "width_of_hyperbolic_range_eV": 0.0, "absorption_of_a_small_sphere_in_water_um2_per_um3": {"400 to 700 nm": 6.3, "700 to 1350 nm": 2.8}, "mean_interband_ε2_from_800_to_2500_nm": 7.5}, "ground_state": {"method": "r²SCAN+rVV10", "program": "dft", "energy_above_hull_meV_per_atom": 26, "magnetic_order": "none"}, "notes_on_the_results": {"notes": ["The free electrons' plasma energy is 1.11 eV (1.2 across c and 0.8 along c). The plasmon is given for light polarised across c, where the crystal conducts best. That polarisation's ε₁ first rises through zero at 0.15 eV, but with an ε₂ of 83 that is too damped to count as a plasmon. The lowest zero that is sharp, or has little loss, is the plasmon at 18.45 eV.", "Up to 8 eV, the mean ε₂ of the transitions between bands has a local peak of 19 at 3.6 eV. For light polarised across c, the ε₂ of the transitions between bands is already over 1 at 0.3 eV, the lowest energy that is looked at, so no onset is given. A clear window, in which it stays under 1 just above the plasmon, is looked for only where the plasmon lies under 5 eV.", "At 633 nm, depending on the polarisation, it reflects 40% across c and 43% along c, a contrast of 2 points by the unrounded values.", "Between 0.5 and 5 eV, a small sphere of it in water absorbs with its most prominent peak at 1.00 eV, where its cross-section for each volume is 3.5 μm² per μm³ and ε is 9.3 + 10i for the polarisation that absorbs most. By 5 eV that cross-section has risen further, to 51. The sphere's plasmon needs ε₁ near −3.5 and a small ε₂.", "From 0.3 eV, the lowest energy that is looked at, to 0.47 eV, ε₁ is negative for one polarisation and positive for another. But to count as hyperbolic it has to be larger in size than ε₂ in both, and no such range is 0.05 eV wide. Within that stretch it comes nearest at 0.36 eV, where ε is −3.0 + 31i across c and 7.3 + 20i along c.", "The remaining notes are on the crystal's structure and ground state.", "Spin–orbit coupling takes the ground state's density of states at the Fermi level from 0.44 to 0.31 per eV per atom."]}, "run_times": {"this_property": ["r²SCAN+rVV10 single point with independent-particle optics (15 atoms, 196 k-points, 98-point k-mesh for the optics, 253 bands, k·p interpolation between the k-points): 69 s on 16 vCPUs (Intel Xeon)."]}}